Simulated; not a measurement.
{"formula": "GdTcRhSi2", "space_group": "I-4m2", "property": "magnetic ground state among collinear orders", "method": {"name": "r²SCAN", "program": "dft", "known_error": "On compounds whose moments are Gd's in our tests, it told rightly whether a magnet has a net moment or is an antiferromagnet in 74 of 88, and gave a net moment to 14 of the 68 antiferromagnets. Its competing phases and elements may have used any of our builds. Put on one zero, their energies agreed within 0.13 meV per atom in nine of ten, but about one magnetic run in fifty ended in another state."}, "notes": ["The moments are spins alone, and a site's is that within a sphere whose radius is about 0.4 of its atom's shortest bond.", "r²SCAN can choose the wrong magnetic order in a metal."], "caution": "Some of these results are doubtful; see the notes after them.", "values": {"magnetic_order": "ferromagnetic", "kind_of_order_is_decided_in_this_method": true, "net_moment_μB_per_formula_unit": 7.39, "magnetisation_T": 1.02, "site_moments_μB": {"Gd": 7.13, "Tc": 0.05}, "spin_polarisation_at_fermi_level_percent": -16, "list_of_orders": [{"order": "parallel spins", "energy_meV_per_magnetic_atom": 0}, {"order": "spins opposed in all of the Gd–Gd pairs at 4.19 Å and half at 5.66 Å", "energy_meV_per_magnetic_atom": 10.4}, {"order": "spins opposed in 3/4 of the Gd–Gd pairs at 4.19 Å and half at 5.66 Å", "energy_meV_per_magnetic_atom": 13.0}, {"order": "spins opposed in half of the Gd–Gd pairs at 4.19 Å and half at 5.66 Å", "energy_meV_per_magnetic_atom": 13.8}]}, "structure": {"cell": {"a": 4.193, "c": 9.651}, "sites": [["Gd", "2a", 0, 0, 0], ["Tc", "2c", 0, 0.5, 0.25], ["Rh", "2d", 0, 0.5, 0.75], ["Si", "4e", 0, 0, 0.3682]], "relaxed_in": "r²SCAN", "starting_structure": "a calculated one from the Open Quantum Materials Database"}, "ground_state": {"method": "r²SCAN", "program": "dft", "energy_above_hull_meV_per_atom": 0}, "notes_on_the_results": {"notes": ["By their coarse meshes of k-points, the list's energies can be several meV off.", "The polarisation is averaged over about 0.1 eV, and is negative since it favours the minority spin.", "This is the lowest state found from five collinear starts. The list's distances and energies, per Gd, are from rougher runs with fewer k-points, on the structure relaxed from parallel spins. With the full k-points, and relaxed only where that promised a gain, the best other state lies 15.7 meV per Gd higher. The list leaves out further states, from +28 up."]}}